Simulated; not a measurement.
{"formula": "Ca2CuSi", "space_group": "P2_1/m", "property": "magnetic moments under pressure", "method": {"name": "r²SCAN, from cells of slightly less and more volume with the shape and atoms relaxed, at 0 K", "program": "dft", "known_error": "In our tests of r²SCAN on three strongly magnetic metals, the net moment's fall with pressure was within 12% of the measured one in two of them, but three times too small in YFe₂, and in 29 crystals whose d ln m/d ln V was 1 or more, another meta-GGA found no magnetic order in half, and typically differed by a factor of two in the rest."}, "caution": "The crystal's structure or ground state is in some doubt; see the notes after the results.", "structure": {"cell": {"a": 5.786, "b": 4.248, "c": 8.32, "beta": 108.77}, "sites": [["Ca", "2e", 0.2144, 0.25, 0.4358], ["Ca", "2e", 0.7114, 0.25, 0.9226], ["Cu", "2e", 0.691, 0.25, 0.269], ["Si", "2e", 0.1597, 0.25, 0.7834]], "relaxed_in": "r²SCAN", "starting_structure": "a calculated one from the Alexandria database"}, "values": {"log_moment_slope_with_log_volume": 4.26, "hydrostatic_bulk_modulus_GPa": 40.8}, "ground_state": {"method": "r²SCAN", "program": "dft", "energy_above_hull_meV_per_atom": 54, "magnetic_order": "ferromagnetic", "kind_of_order_is_decided_in_this_method": false}, "notes_on_the_results": {"notes": ["With 2% less and more volume (steps of 0.02 in ln V), and the shape and atoms relaxed, in the same magnetic order, the pressure changes by +0.85 and −0.78 GPa, which is a bulk modulus of 40.8 GPa. Each 1% of volume changes a by 0.45%, b by 0.18% and c by 0.42%, and the angles too.", "The integral of the spin density's size, which is 0.08 μB per atom, changes by −9.73% when squeezed and by +7.33% when stretched, so d ln m/d ln V is 4.26. The net moment changes by −0.031 and +0.023 μB per formula unit.", "The remaining notes are on the crystal's structure and ground state.", "Another structure of this formula, one from Alexandria in space group R3m, lies 19 meV per atom below the crystal.", "The magnetic order is undecided, since a rougher run with opposed spins, which are slight within the atomic spheres, ended near or below parallel spins and wasn't followed up. DFT often gives a metal weak moments that the real one lacks, so this one's may not be real."]}, "run_times": {"this_property": ["r²SCAN relaxation in a fixed cell, 7 runs (8 atoms, 480 k-points, spin-polarised): from 44 s (1 step) to 78 s (3 steps) on 16 vCPUs (Intel Xeon), summing to 7.7 min."]}}